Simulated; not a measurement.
{"formula": "Ti4AgGaC2", "space_group": "P6_3/mmc", "property": "optical response and colour of a metal", "method": {"name": "r²SCAN", "program": "dft", "known_error": "In our tests on 21 metals, its reflectance near 633 nm missed the measured one by 4 percentage points in the median, but by 19 to 28 in copper, TiN and AuAl₂, and in an earlier test by 38 in VN."}, "notes": ["The spectrum is that of independent particles, without local fields or spin–orbit coupling. The free electrons' damping isn't calculated, but taken as 0.1 eV. The transitions between bands are smeared by 0.1 eV, and their lifetimes, which would smooth peaks and dips, are left out.", "A reflectance is a flat surface's at normal incidence, and the colour is that of its mirror reflection in daylight. They and ε are means over polarisations. The film is free-standing and has that mean ε, and the sunlight is AM1.5G. The sphere is far smaller than the wavelength, and a value for a range is a mean over photon energy. The dip is the lowest clear local minimum from 390 to 750 nm, and its place is only rough.", "These are the figures of the magnetic order that is given, and can change much with that order. The plasma energy and colour can be far off if the moments are false.", "The lowest plasmon is taken as the first energy at which ε₁ rises through zero with an ε₂ under 2, or under 5 if that zero is sharp. The strongest peak of energy loss can lie far higher. Over 8 eV ε₁ often grazes zero, so the plasmon can be many eV wide, and another zero could have counted. Its energy hasn't been tested against measurement."], "caution": "The crystal's structure or ground state is in some doubt; see the notes after the results.", "values": {"unscreened_plasma_energy_of_free_electrons_eV": 3.14, "least_unscreened_plasma_energy_over_polarisations_eV": 1.54, "polarisation_of_plasmon_and_onset": "across c", "lowest_plasmon_eV": 13.23, "interband_onset_eV": null, "reflectance_percent": {"450 nm": 45, "550 nm": 45, "633 nm": 43, "650 nm": 44}, "permittivity_at_633_nm": {"ε1": 3.7, "ε2": 14}, "dip_in_reflectance": {"wavelength_nm": 410, "reflectance_percent": 39}, "interband_ε2": {"0.5 eV": 48, "0.75 eV": 57, "1 eV": 35, "1.25 eV": 24, "1.5 eV": 17, "2 eV": 13, "3 eV": 11, "5 eV": 11}, "colour_CIELAB": {"L*": 73, "a*": -3, "b*": 0, "C*": 3}, "sunlight_absorbed_by_an_opaque_piece_percent": 47, "daylight_through_a_10_nm_film_percent": 29, "width_of_hyperbolic_range_eV": 0.0, "absorption_of_a_small_sphere_in_water_um2_per_um3": {"400 to 700 nm": 15, "700 to 1350 nm": 6.7}, "mean_interband_ε2_from_800_to_2500_nm": 36}, "structure": {"cell": {"a": 3.054, "c": 27.463}, "sites": [["Ti", "4e", 0, 0, 0.1699], ["Ti", "4f", "1/3", "2/3", 0.0862], ["Ag", "2a", 0, 0, 0], ["Ga", "2c", "1/3", "2/3", 0.25], ["C", "4f", "1/3", "2/3", 0.6279]], "relaxed_in": "r²SCAN", "starting_structure": "a calculated one, made by putting other elements into a structure from the Materials Project or the Crystallography Open Database and relaxing it with the learned potential PET-OMat"}, "ground_state": {"method": "r²SCAN", "program": "dft", "energy_above_hull_meV_per_atom": 49, "magnetic_order": "ferromagnetic", "kind_of_order_is_decided_in_this_method": false}, "notes_on_the_results": {"notes": ["The free electrons' plasma energy is 3.14 eV (3.7 across c and 1.5 along c). The plasmon is given for light polarised across c, where the crystal conducts best. That polarisation's ε₁ first rises through zero at 0.58 eV, but with an ε₂ of 63 that is too damped to count as a plasmon. The lowest zero that is sharp, or has little loss, is the plasmon at 13.23 eV.", "Up to 8 eV, the mean ε₂ of the transitions between bands has a local peak of 14 at 4.4 eV. For light polarised across c, the ε₂ of the transitions between bands is already over 1 at 0.3 eV, the lowest energy that is looked at, so no onset is given. A clear window, in which it stays under 1 just above the plasmon, is looked for only where the plasmon lies under 5 eV.", "At 633 nm, depending on the polarisation, it reflects 42% across c and 45% along c, a contrast of 3 points.", "Between 0.5 and 5 eV, a small sphere of it in water absorbs with its most prominent peak at 3.84 eV, where its cross-section for each volume is 34 μm² per μm³ and ε is 0.35 + 10i for the polarisation that absorbs most. By 5 eV that cross-section has risen further, to 47. The sphere's plasmon needs ε₁ near −3.5 and a small ε₂.", "From 4.32 eV to 5.42 eV, ε₁ is negative for one polarisation and positive for another, and that is the widest of several such stretches. But to count as hyperbolic it has to be larger in size than ε₂ in both, and no such range is 0.05 eV wide. Within that stretch it comes nearest at 4.72 eV, where ε is −3.2 + 10i across c and 5.9 + 14i along c.", "The remaining notes are on the crystal's structure and ground state.", "The magnetic order is undecided, since a rougher run with opposed spins, which are slight within the atomic spheres, ended near or below parallel spins and wasn't followed up. DFT often gives a metal weak moments that the real one lacks, so this one's may not be real."]}, "run_times": {"this_property": ["r²SCAN single point with independent-particle optics (16 atoms, 512 k-points, 199 bands, k·p interpolation between the k-points, spin-polarised): 95 s on 16 vCPUs (AMD EPYC)."]}}